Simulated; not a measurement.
{"defect": "one of the stack's own Ge–Ge bonds", "place": "1.1 Å into the Ge from interface 2, Ge(001) under nitrided GeO₂", "stack": "nitrided GeO₂ on Ge(001)", "series": ["the bonds between two cations or two anions in one stack, in a stack of nitrided GeO₂ on Ge(001)"], "model": "The clean cell has 193 atoms and is 11.4 × 11.4 Å in the plane. It repeats 17 Å of Ge and 11 Å of amorphous GeO₂, with no vacuum. In the plane the Ge has r²SCAN's lattice constant (a = 5.677 Å). The film is one small, fully bonded network of about 3.6 g/cm³, which stands in for the glass. It has five N atoms near interface 1 and three near interface 2, but its band edges and permittivity are taken as the pure oxide's. The channel's atoms with one, two and three bonds to O or N number 1, 7 and 0 at interface 1, and 4, 3 and 1 at interface 2. The cell is one of 48 networks that were annealed by switching bonds under a model of springs, with four H atoms on chosen sorts of site. The learned potential PET-MAD relaxed the lowest, and r²SCAN chose among eight for a low energy, a clean gap, a small field in the channel and a usual density. The cell was aged until 47 anneals and pushes with PET-MAD proposed nothing that r²SCAN put 0.01 eV lower. r²SCAN then relaxed its atoms and its period. A real interface has many local structures, and this is only one.", "method": "Plane-wave PAW DFT in our DFT code, with waves that fade out about a cutoff of 510 eV and end at 561, the one k-point (¼, ¼, ¼) and 0.01 eV of Gaussian smearing. The meta-GGA r²SCAN and the screened hybrid HSE06 each relaxed all the atoms, at a fixed lattice. The learned potential PET-MAD, which knows no charge, relaxed 44 starts near this site and proposed 15 forms. Rough neutral single points, and then the relaxed states' orbitals, suggested which charges could be stable with the Fermi level between about -1.6 and 1.8 eV on HSE06's scale below. No charge past ±4 was tried, nor past ±2 in a cell that differs from the clean one only by an O atom or an added H. r²SCAN relaxed the likeliest forms, and some that were built by rule, with the charge +2, +1 or 0. In each charge that it held, it also relaxed any new form among the lowest two that another learned potential found from those forms and 32 or more distortions. That search had two rounds, whose starts and forms are counted together, repeats included. The second had more and other distortions, and handed up to twice as many forms to r²SCAN. HSE06 relaxed the lowest of them and further starts, with the charge +2, +1 or 0. Each charge's lowest state was then solved again, in every functional, with a free spin and a search for lower electronic states. A charge counts only if it stays at the defect. Its periodic images are removed by this study's own solution of Komsa and Pasquarello's model, with a Gaussian charge and a fitted dipole between layers of calculated permittivity, lined up at the far atoms. As a check, HSE06 relaxed each state again in a cell of twice the area, without that search. A layer's band edges are calculated apart, in the same functional on a k-mesh, and lined up by the potential at its inner atoms. They are the bulk material's, and lack a thin layer's confinement, though a monolayer's are those of the lone sheet. A crystal's have r²SCAN's shift from spin–orbit coupling, which nothing else has, and a glass's lie in the tails of its bands. No energy has vibrations or temperature.", "known_errors": "Against 10 measured levels of dangling bonds at Si and SiC under SiO₂, HSE06 was 0.58 eV off on average (28% of the gap). That failed our check, as it did no better between like cases than predicting no change. On Si its +1/0 levels were on average 0.31 eV too low (28%), and its 0/−1 levels 0.13 eV too high (12%). On SiC those of a C adatom over a second-layer C, which may not be the measured centre, were 2.01 eV too high (62%). Against 46 measured levels of main-group defects in bulk crystals, placed in the middle of such stacks' channels, HSE06 gave a value for 43, and was 0.13 eV off on average (7% of the gap). That missed our marks, but beat predicting no change between like cases. Against 24 measured levels of transition metals placed likewise, HSE06 was 0.18 eV off on average (13% of the gap). That passed our check. Against 9 measured levels in insulators, which are less surely assigned, HSE06 gave a value for 7, and was 0.54 eV off on average (8% of the insulator's calculated gap), mostly too low. That missed our marks, but beat predicting no change between like cases. Against 36 measured valence offsets at insulators, HSE06 was 0.73 eV off on average (36% of their size), mostly too low. That missed our marks, but beat predicting no change between like cases. HSE06's isotropic hyperfine couplings were a median of 22% from 9 measured ones. That missed our marks, but beat predicting no change between like cases. A 4×4 k-mesh moved r²SCAN's formation energies of seven defects by up to 0.03 eV (about 1%) in a stack on Si that is 12 Å wide, and a Si vacancy's by 0.18 eV (about 5%) in one of 11 Å. The search for forms had one round unless the method says two, and it can miss a lower one, above all in a glass. After one round, a harder search put some charge over 0.1 eV lower in r²SCAN in 18 of 70 random defects, by 0.55 eV on average (19% of those formation energies) and up to 1.3. After two, a third round did so in 8 of 50 others, by 0.47 eV on average (23% of those formation energies) and up to 1.0. A state with fewer than two unpaired electrons had our DFT code's light search for lower electronic states, and its standard one lowered none of 180 such states. In 139 defects, VASP's r²SCAN levels on the same structures differed by 0.02 eV on average (0.8% of the first layer's HSE06 gap).", "notes": ["In HSE06's charge +1 the defect's rebonding has left Ge3 short of a bond, about 4 Å away and 0.8 Å into the Ge from interface 2, Ge(001) under nitrided GeO₂. In charge +1 an unpaired electron is centred there. A carrier on such an atom counts as staying at the defect, but the place given and the model of the images don't follow it there. ", "The clean stack has this site as it stands, so the formation energies are only those of charging or reshaping it.", "At a level outside the gap of Ge, one of the two charges would in time give its carrier to those bands. It stays at the defect here, since this thin cell's gap is wider or its own atoms hold it."], "conventions": "Edges, levels and orbitals count from each functional's own valence edge of Ge, where that layer comes nearest to the defect. A formation energy has the Fermi level there. Atoms keep their numbers in the clean stack. The near atoms' places count from the defect's centre, with z across the layers. Each is at its periodic image nearest that, so a bond may cross the cell's edge. An IAO charge is an atom's charge in our DFT code's intrinsic atomic orbitals. A distortion includes any shift of whole layers against each other, which so small a cell can exaggerate.", "the_site_in_the_clean_stack_in_HSE06": {"atoms": [{"atom": "Ge5", "bonds_angstrom": ["N 1.846", "Ge 2.414", "Ge 2.430", "Ge 2.476"], "bond_angles_degrees": [96.0, 101.2, 109.3, 111.1, 115.1, 121.7], "iao_charge": 0.37}, {"atom": "Ge6", "bonds_angstrom": ["O 1.812", "Ge 2.429", "Ge 2.474", "Ge 2.476"], "bond_angles_degrees": [95.6, 102.6, 109.6, 110.5, 110.6, 125.9], "iao_charge": 0.47}]}, "band_edges_eV": {"HSE06": {"Ge": {"valence": 0.0, "conduction": 0.67}, "amorphous GeO₂": {"valence": -3.35, "conduction": 1.84}}, "HISS": {"Ge": {"valence": 0.0, "conduction": 0.93}, "amorphous GeO₂": {"valence": -3.85, "conduction": 2.43}}, "TASK": {"Ge": {"valence": 0.0, "conduction": 0.73}, "amorphous GeO₂": {"valence": -2.94, "conduction": 2.29}}, "r²SCAN": {"Ge": {"valence": 0.0, "conduction": 0.26}, "amorphous GeO₂": {"valence": -2.65, "conduction": 1.29}}, "G₀W₀ from HSE06, in the bulk crystal, on HSE06's scale, with no like correction to the defect's levels": {"known_error": "G₀W₀'s edges aren't shown to be better than the hybrids'.", "Ge": {"valence": -0.51, "conduction": 0.27}}}, "lowest held charges as the Fermi level rises through the gap of Ge": {"HSE06": ["0"], "HISS": ["0"], "TASK": ["0"], "r²SCAN": ["0"]}, "charge_transition_levels": [{"charges": "+2/+1", "eV": {"HSE06": 0.11, "HISS": 0.2, "TASK": -0.14, "r²SCAN": -0.11}, "against Ge": {"in the gap": ["HSE06", "HISS"], "under the valence edge": ["TASK", "r²SCAN"]}, "in_HSE06": {"both_charges_can_be_the_lowest": false, "mass_weighted_distortion_angstrom_root_u": 8.0, "note": "The two charges differ in their bonds, so the distortion and any relaxation energy include that rebonding, which may have a barrier.", "from the edges of Ge, eV": {"over_valence": 0.11, "under_conduction": 0.56}, "from the edges of amorphous GeO₂, eV": {"over_valence": 3.45, "under_conduction": 1.73}, "eV in a cell of twice the area": 0.14}}, {"charges": "+2/0", "eV": {"HSE06": -0.58, "HISS": -0.53, "TASK": -0.94, "r²SCAN": -0.72}, "against Ge": {"under the valence edge": ["HSE06", "HISS", "TASK", "r²SCAN"]}, "in_HSE06": {"both_charges_can_be_the_lowest": true, "mass_weighted_distortion_angstrom_root_u": 13.8, "note": "The two charges differ in their bonds, so the distortion and any relaxation energy include that rebonding, which may have a barrier.", "from the edges of Ge, eV": {"over_valence": -0.58, "under_conduction": 1.24}, "from the edges of amorphous GeO₂, eV": {"over_valence": 2.77, "under_conduction": 2.42}, "eV in a cell of twice the area": -0.59}}, {"charges": "+1/0", "eV": {"HSE06": -1.27, "HISS": -1.26, "TASK": -1.75, "r²SCAN": -1.34}, "against Ge": {"under the valence edge": ["HSE06", "HISS", "TASK", "r²SCAN"]}, "in_HSE06": {"both_charges_can_be_the_lowest": false, "mass_weighted_distortion_angstrom_root_u": 14.5, "note": "The two charges differ in their bonds, so the distortion and any relaxation energy include that rebonding, which may have a barrier.", "from the edges of Ge, eV": {"over_valence": -1.27, "under_conduction": 1.93}, "from the edges of amorphous GeO₂, eV": {"over_valence": 2.08, "under_conduction": 3.11}, "eV in a cell of twice the area": -1.32}}], "U = E(q+1) + E(q−1) − 2E(q), in eV, by q": {"+1": {"HSE06": -1.37, "HISS": -1.46, "TASK": -1.6, "r²SCAN": -1.24}}, "charge_states": [{"charge": "+2", "formation_energy_eV": {"HSE06": 1.16, "HISS": 1.06, "r²SCAN": 1.45}, "in_HSE06": {"net_spin_moment_mu_B": 0, "atoms": [{"atom": "Ge5", "bonds_angstrom": {"N106": 1.831, "O166": 2.012, "Ge13": 2.412, "Ge14": 2.442}, "bond_angles_degrees": [82.0, 103.5, 106.9, 113.6, 118.9, 124.3], "iao_charge": 0.74, "iao_charge_in_the_clean_stack": 0.37}, {"atom": "Ge6", "bonds_angstrom": {"O174": 1.786, "O149": 1.96, "Ge9": 2.455, "Ge16": 2.487}, "bond_angles_degrees": [100.6, 102.0, 107.5, 111.6, 113.3, 122.2], "iao_charge": 0.84, "iao_charge_in_the_clean_stack": 0.47}], "distances_across_the_defect_angstrom": {"Ge5–Ge6": 4.5}, "new_bonds_angstrom": {"Ge5–O166": 2.01, "Ge6–O149": 1.96}, "broken_bonds_angstrom": {"Ge5–Ge6": 4.5}, "largest_move_of_a_host_atom_angstrom": {"within 5 Å": 1.13, "beyond": 0.21}, "included_correction_for_periodic_images_eV": 0.28, "near_atoms_angstrom": {"Ge5": [-1.56, -1.48, 0.0], "O174": [1.2, 0.65, -1.7], "N106": [-1.38, -0.78, -1.68], "Ge6": [1.66, 1.65, -0.29], "Ge134": [-0.1, 0.02, -2.69], "Ge14": [0.19, -2.73, 1.16], "Ge16": [-0.03, 2.82, 1.11], "Ge13": [-2.92, 0.06, 1.26], "Ge9": [3.01, 0.09, 1.04], "Ge22": [1.48, -1.19, 2.56], "Ge21": [-1.38, 1.44, 2.61], "N107": [-0.9, 1.39, -3.52], "O166": [-2.91, -2.65, -0.92], "Ge8": [2.04, -3.5, -0.24], "Ge119": [-2.68, -1.73, -2.51], "Ge7": [-1.69, 3.81, -0.39], "O149": [2.69, 3.18, -0.96], "Ge1": [3.92, -1.78, -0.32], "O184": [-0.68, 4.0, -1.82]}}, "change of HSE06's formation energy in a cell of twice the area, eV": 0.02}, {"charge": "+1", "formation_energy_eV": {"HSE06": 1.27, "HISS": 1.26, "r²SCAN": 1.34}, "in_HSE06": {"net_spin_moment_mu_B": 1, "atoms": [{"atom": "Ge5", "bonds_angstrom": {"N106": 1.836, "O166": 1.98, "Ge13": 2.412, "Ge14": 2.449}, "bond_angles_degrees": [81.2, 101.3, 107.3, 112.4, 119.2, 126.2], "iao_charge": 0.73, "iao_charge_in_the_clean_stack": 0.37}, {"atom": "Ge6", "bonds_angstrom": {"O174": 1.788, "O149": 1.794, "Ge9": 2.456, "Ge16": 2.462}, "bond_angles_degrees": [90.3, 102.0, 104.9, 111.0, 119.4, 130.2], "iao_charge": 0.88, "iao_charge_in_the_clean_stack": 0.47}, {"atom": "Ge3", "bonds_angstrom": {"O193": 1.791, "Ge12": 2.453, "Ge11": 2.516}, "bond_angles_degrees": [96.5, 106.1, 119.5], "iao_charge": 0.56, "iao_charge_in_the_clean_stack": 0.91}, {"atom": "O149", "bonds_angstrom": {"Ge133": 1.75, "Ge6": 1.794}, "bond_angles_degrees": [135.4], "iao_charge": -0.82, "iao_charge_in_the_clean_stack": -0.84}], "distances_across_the_defect_angstrom": {"Ge5–Ge6": 4.22}, "new_bonds_angstrom": {"Ge5–O166": 1.98, "Ge6–O149": 1.79}, "broken_bonds_angstrom": {"Ge3–O149": 2.76, "Ge5–Ge6": 4.22}, "largest_move_of_a_host_atom_angstrom": {"within 5 Å": 0.94, "beyond": 0.56}, "hirshfeld_spins": {"Ge3": 0.38, "Ge11": 0.1, "Ge12": 0.07, "O193": 0.06}, "hyperfine_couplings_MHz": [{"atom": "Ge3", "isotope": "Ge-73", "isotropic": -367.2, "principal_values": [-404.4, -349.4, -347.6]}, {"atom": "Ge11", "isotope": "Ge-73", "isotropic": -49.1, "principal_values": [-58.7, -44.8, -43.8]}, {"atom": "O149", "isotope": "O-17", "isotropic": -46.5, "principal_values": [-58.0, -40.9, -40.6]}, {"atom": "O193", "isotope": "O-17", "isotropic": -20.3, "principal_values": [-44.2, -9.0, -7.6]}], "included_correction_for_periodic_images_eV": 0.08, "near_atoms_angstrom": {"Ge5": [-1.5, -1.42, 0.02], "Ge6": [1.49, 1.54, -0.31], "O174": [1.19, 0.52, -1.74], "N106": [-1.4, -0.75, -1.69], "Ge134": [-0.14, -0.01, -2.75], "Ge14": [0.24, -2.71, 1.17], "Ge16": [-0.08, 2.76, 1.14], "Ge9": [2.99, 0.12, 1.02], "Ge13": [-2.89, 0.08, 1.3], "Ge22": [1.51, -1.17, 2.57], "Ge21": [-1.41, 1.46, 2.68], "O149": [2.11, 3.09, -0.97], "O166": [-2.86, -2.57, -0.83], "N107": [-0.92, 1.37, -3.58], "Ge119": [-2.7, -1.72, -2.47], "Ge8": [2.09, -3.53, -0.2], "Ge7": [-1.69, 3.79, -0.4], "Ge1": [3.91, -1.77, -0.28], "O184": [-0.76, 4.02, -1.89], "Ge133": [2.32, 3.77, -2.57], "Ge3": [4.49, 4.36, -0.38], "Ge11": [2.99, -5.5, 0.98], "Ge12": [-5.63, 2.99, 1.23], "O193": [-5.43, 5.05, -1.2]}}, "change of HSE06's formation energy in a cell of twice the area, eV": 0.05, "higher_forms_without_the_electronic_search": {"HSE06": [{"eV_higher": 0.08, "net_spin_moment_mu_B": 1, "new_bonds_angstrom": {"Ge6–O149": 2.06}, "broken_bonds_angstrom": {"Ge5–Ge6": 3.55}}], "r²SCAN": [{"eV_higher": 0.07, "net_spin_moment_mu_B": 1, "new_bonds_angstrom": {"Ge6–O149": 2.05}, "broken_bonds_angstrom": {"Ge5–Ge6": 3.54}}]}}, {"charge": "0", "formation_energy_eV": {"HSE06": 0.0, "HISS": 0.0, "r²SCAN": 0.0}, "in_HSE06": {"net_spin_moment_mu_B": 0, "atoms": [{"atom": "Ge5", "bonds_angstrom": {"N106": 1.846, "Ge13": 2.414, "Ge14": 2.431, "Ge6": 2.476}, "bond_angles_degrees": [96.0, 101.2, 109.3, 111.1, 115.1, 121.6], "iao_charge": 0.37, "iao_charge_in_the_clean_stack": 0.37}, {"atom": "Ge6", "bonds_angstrom": {"O174": 1.812, "Ge9": 2.429, "Ge16": 2.474, "Ge5": 2.476}, "bond_angles_degrees": [95.6, 102.6, 109.6, 110.5, 110.6, 126.0], "iao_charge": 0.47, "iao_charge_in_the_clean_stack": 0.47}], "distances_across_the_defect_angstrom": {"Ge5–Ge6": 2.48}, "largest_move_of_a_host_atom_angstrom": {"within 5 Å": 0.01, "beyond": 0.0}, "included_correction_for_periodic_images_eV": 0.0, "near_atoms_angstrom": {"Ge6": [0.93, 0.82, -0.07], "Ge5": [-0.93, -0.82, 0.07], "O174": [1.16, 0.67, -1.86], "N106": [-1.29, -0.85, -1.74], "Ge134": [-0.15, 0.03, -2.84], "Ge14": [0.17, -2.68, 1.19], "Ge16": [0.0, 2.78, 1.11], "Ge13": [-2.82, 0.11, 1.25], "Ge9": [2.89, -0.02, 1.08], "Ge22": [1.52, -1.32, 2.68], "Ge21": [-1.41, 1.52, 2.68], "N107": [-0.94, 1.48, -3.56], "Ge119": [-2.69, -1.78, -2.39], "Ge8": [2.03, -3.51, -0.17], "Ge7": [-1.68, 3.81, -0.33], "O166": [-3.1, -2.71, -0.97], "Ge1": [3.92, -1.81, -0.28], "O184": [-0.73, 4.09, -1.8], "O149": [2.86, 3.48, -0.91]}}, "change of HSE06's formation energy in a cell of twice the area, eV": 0.0}], "agreement_of_the_functionals": {"formation_energies_of_one_sign": "2 of 2"}, "run_times": ["r²SCAN relaxation in our DFT code, 15 runs (193 atoms): 110 to 1,878 s each on 16 vCPUs (AMD EPYC, AMD EPYC 9755, Intel Xeon, Intel Xeon 6975P-C).", "search of the defect's forms with the learned potential PET-MAD, 2 runs (193 atoms): 207 to 248 s each on 16 vCPUs (AMD EPYC).", "r²SCAN single point with a search for lower states in our DFT code, 5 runs (193 atoms): 179 to 616 s each on 16 vCPUs (AMD EPYC, Intel Xeon, Intel Xeon 6975P-C).", "r²SCAN rough single points on the proposed forms in our DFT code, 3 runs (193 atoms): 152 to 214 s each on 16 vCPUs (AMD EPYC, Intel Xeon, Intel Xeon 6975P-C).", "relaxations with a learned potential, and not DFT, 6 runs (193 atoms): 6 to 14 s each on one shared H100.", "HSE06 relaxation in our DFT code, 5 runs (193 atoms): 240 to 1,762 s each on 32 vCPUs (AMD EPYC, AMD EPYC 9755, Intel Xeon).", "HSE06 single point with a search for lower states in our DFT code (193 atoms): 44 s on one H100.", "HSE06 single point with a search for lower states in our DFT code, 3 runs (193 atoms): 692 to 5,745 s each on 32 vCPUs (AMD EPYC, Intel Xeon).", "HISS single point with a search for lower states in our DFT code, 3 runs (193 atoms): 917 to 1,705 s each on 32 vCPUs (AMD EPYC, Intel Xeon).", "HISS single point with a search for lower states in our DFT code (193 atoms): 66 s on one H100.", "TASK single point with a search for lower states in our DFT code, 4 runs (193 atoms): 161 to 429 s each on 16 vCPUs (AMD EPYC, Intel Xeon).", "HSE06 relaxation in our DFT code (386 atoms): 45 s on one H200.", "HSE06 relaxation in our DFT code, 3 runs (386 atoms): 29 to 116 s each on one H100."]}